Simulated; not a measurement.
{"material": "amorphous Tb₀.₈Si₀.₂O₁.₆ on GaN", "family": "amorphous insulators on GaN and silicon carbide", "design": {"channel": "GaN", "host": "Tb", "guest": "Si", "share": 0.2, "nitrogen": 0}, "what": "one periodic stack of amorphous Tb₀.₈Si₀.₂O₁.₆ and GaN(0001), with two interfaces", "formula": "Ga120Tb32H18N120O73Si8", "method": "Quenched from the melt with the learned potential PET-MAD, and partly relaxed in r²SCAN (our DFT code) with the channel's inner planes held. The barriers use this stack's line-up, HSE06 edges for the channel, and dielectric-dependent PBE0 edges for the vibrating glass. The channel is two mirrored halves, whose backs are capped with hydrogen and face each other across a gap.", "check_against_measurements": {"summary": "Barriers for holes were compared with 18 photoemission values from three groups, mostly of simple oxides on GaN. A change of insulator within one group's values was 0.63 eV off, against 1.03 eV for predicting no change, but among the metal oxides alone it was hardly better than predicting no change. Barriers for electrons failed the same check (1.6 eV off, no better than no change), and oxynitrides, the interface's own dipole and the other properties are unchecked.", "properties": {"barrier for holes": {"bar": "missed, with an error in a change of 0.63 eV, where 0.5 was allowed and predicting no change gives 1.03", "least_change_taken_as_resolved": "0.65 eV"}}, "failed": {"barrier for electrons": "an error in a change of 1.63 eV, against a bar of 0.50 and 1.60 for predicting no change"}}, "known_limit": "Against 12 measured cases on GaN and SiC, ten of this method's conduction edges were within about 0.8 eV, as often high as low. MgO's was about 3 eV too low, and that of an oxide of Al and Ti 1.5 eV too high. So a change in the barrier for electrons between insulators was no better than predicting none. Where our DFT code holds a lanthanide's 4f shell in the core, it uses pslibrary's PAW files with an added f projector. That projector was set by agreement with VASP, so a repeat in VASP isn't wholly independent.", "caveats": ["The learned potential treated Tb as Y. DFT has Tb with its 4f shell in the core, so the edges leave out any 4f levels.", "By our own rule, a cell is partly crystallised if its cations' strongest Bragg peak is over half a perfect crystal's. Glassy ones have 0.15 to 0.4 of it, and some lie between.", "The hybrid's gaps of these glasses can miss those of real films by about 2 eV either way. Silica's is 9.9 eV against a measured 8.9 (Afanas'ev and Stesmans, 2000), and MgO's barriers on GaN are 2.3 eV for holes and 0.1 for electrons, against a measured 1.2 and 2.8 (Supardan and colleagues, 2019)."], "quench_ps": 13.8, "partly_crystallised": false, "strongest_bragg_peak_of_the_cations": 0.211, "barriers_ev": {"electrons": 2.295, "holes": 0.593}, "r2scan_gap_at_one_k_point_ev": 2.306, "largest_force_left_ev_angstrom": 0.068, "structure_from_learned_potential": {"lattice_angstrom": [[9.567, 5.524, 0.0], [-9.567, 5.524, 0.0], [0.0, 0.0, 45.695]], "sites_fractional": [["Ga", 0.9861, 0.499, 0.6132], ["Ga", 0.1647, 0.8304, 0.6152], ["Ga", 0.9999, 0.0022, 0.6164], ["Ga", 0.1612, 0.3343, 0.6153], ["Ga", 0.3327, 0.671, 0.612], ["Ga", 0.3275, 0.1685, 0.6158], ["Ga", 0.4974, 0.5003, 0.6069], ["Ga", 0.665, 0.8431, 0.6158], ["Ga", 0.5008, 0.0026, 0.6135], ["Ga", 0.6603, 0.3346, 0.6126], ["Ga", 0.8314, 0.6696, 0.6122], ["Ga", 0.8313, 0.1693, 0.6137], ["N", 0.1589, 0.6627, 0.6001], ["N", 0.3306, 0.0004, 0.6016], ["N", 0.1636, 0.1691, 0.6004], ["N", 0.3299, 0.5007, 0.6002], ["N", 0.5003, 0.8375, 0.5988], ["N", 0.4924, 0.3315, 0.5988], ["N", 0.6633, 0.6728, 0.6012], ["N", 0.835, 0.0031, 0.6004], ["N", 0.665, 0.1707, 0.5993], ["N", 0.825, 0.5018, 0.5978], ["N", 0.0007, 0.8352, 0.6006], ["N", 0.9961, 0.3369, 0.6003], ["Ga", 0.1649, 0.6663, 0.5572], ["Ga", 0.333, 1.0, 0.558], ["Ga", 0.166, 0.1666, 0.5579], ["Ga", 0.3308, 0.4994, 0.5565], ["Ga", 0.5011, 0.8346, 0.5568], ["Ga", 0.4988, 0.3311, 0.5562], ["Ga", 0.6679, 0.6696, 0.5568], ["Ga", 0.8345, 0.0007, 0.5578], ["Ga", 0.6668, 0.167, 0.5569], ["Ga", 0.8327, 0.5, 0.5562], ["Ga", 0.0013, 0.8347, 0.5576], ["Ga", 0.9993, 0.3335, 0.5574], ["N", 0.0, 0.5, 0.5432], ["N", 0.1667, 0.8333, 0.5432], ["N", 0.0, 0.0, 0.5432], ["N", 0.1667, 0.3333, 0.5432], ["N", 0.3333, 0.6667, 0.5432], ["N", 0.3333, 0.1667, 0.5432], ["N", 0.5, 0.5, 0.5432], ["N", 0.6667, 0.8333, 0.5432], ["N", 0.5, 0.0, 0.5432], ["N", 0.6667, 0.3333, 0.5432], ["N", 0.8333, 0.6667, 0.5432], ["N", 0.8333, 0.1667, 0.5432], ["Ga", 0.0, 0.5, 0.5003], ["Ga", 0.1667, 0.8333, 0.5003], ["Ga", 0.0, 0.0, 0.5003], ["Ga", 0.1667, 0.3333, 0.5003], ["Ga", 0.3333, 0.6667, 0.5003], ["Ga", 0.3333, 0.1667, 0.5003], ["Ga", 0.5, 0.5, 0.5003], ["Ga", 0.6667, 0.8333, 0.5003], ["Ga", 0.5, 0.0, 0.5003], ["Ga", 0.6667, 0.3333, 0.5003], ["Ga", 0.8333, 0.6667, 0.5003], ["Ga", 0.8333, 0.1667, 0.5003], ["N", 0.1667, 0.6667, 0.4863], ["N", 0.3333, 1.0, 0.4863], ["N", 0.1667, 0.1667, 0.4863], ["N", 0.3333, 0.5, 0.4863], ["N", 0.5, 0.8333, 0.4863], ["N", 0.5, 0.3333, 0.4863], ["N", 0.6667, 0.6667, 0.4863], ["N", 0.8333, 1.0, 0.4863], ["N", 0.6667, 0.1667, 0.4863], ["N", 0.8333, 0.5, 0.4863], ["N", 0.0, 0.8333, 0.4863], ["N", 1.0, 0.3333, 0.4863], ["Ga", 0.1667, 0.6667, 0.4435], ["Ga", 0.3333, 1.0, 0.4435], ["Ga", 0.1667, 0.1667, 0.4435], ["Ga", 0.3333, 0.5, 0.4435], ["Ga", 0.5, 0.8333, 0.4435], ["Ga", 0.5, 0.3333, 0.4435], ["Ga", 0.6667, 0.6667, 0.4435], ["Ga", 0.8333, 1.0, 0.4435], ["Ga", 0.6667, 0.1667, 0.4435], ["Ga", 0.8333, 0.5, 0.4435], ["Ga", 0.0, 0.8333, 0.4435], ["Ga", 1.0, 0.3333, 0.4435], ["N", 0.0, 0.5, 0.4295], ["N", 0.1667, 0.8333, 0.4295], ["N", 0.0, 0.0, 0.4295], ["N", 0.1667, 0.3333, 0.4295], ["N", 0.3333, 0.6667, 0.4295], ["N", 0.3333, 0.1667, 0.4295], ["N", 0.5, 0.5, 0.4295], ["N", 0.6667, 0.8333, 0.4295], ["N", 0.5, 0.0, 0.4295], ["N", 0.6667, 0.3333, 0.4295], ["N", 0.8333, 0.6667, 0.4295], ["N", 0.8333, 0.1667, 0.4295], ["Ga", 0.0, 0.5, 0.3867], ["Ga", 0.1667, 0.8333, 0.3867], ["Ga", 0.0, 0.0, 0.3867], ["Ga", 0.1667, 0.3333, 0.3867], ["Ga", 0.3333, 0.6667, 0.3867], ["Ga", 0.3333, 0.1667, 0.3867], ["Ga", 0.5, 0.5, 0.3867], ["Ga", 0.6667, 0.8333, 0.3867], ["Ga", 0.5, 0.0, 0.3867], ["Ga", 0.6667, 0.3333, 0.3867], ["Ga", 0.8333, 0.6667, 0.3867], ["Ga", 0.8333, 0.1667, 0.3867], ["N", 0.1667, 0.6667, 0.3727], ["N", 0.3333, 1.0, 0.3727], ["N", 0.1667, 0.1667, 0.3727], ["N", 0.3333, 0.5, 0.3727], ["N", 0.5, 0.8333, 0.3727], ["N", 0.5, 0.3333, 0.3727], ["N", 0.6667, 0.6667, 0.3727], ["N", 0.8333, 1.0, 0.3727], ["N", 0.6667, 0.1667, 0.3727], ["N", 0.8333, 0.5, 0.3727], ["N", 0.0, 0.8333, 0.3727], ["N", 1.0, 0.3333, 0.3727], ["H", 0.3333, 1.0, 0.3503], ["H", 0.1667, 0.1667, 0.3503], ["H", 0.3333, 0.5, 0.3503], ["H", 0.5, 0.8333, 0.3503], ["H", 0.6667, 0.6667, 0.3503], ["H", 0.6667, 0.1667, 0.3503], ["H", 0.8333, 0.5, 0.3503], ["H", 0.0, 0.8333, 0.3503], ["H", 1.0, 0.3333, 0.3503], ["Ga", 0.0023, 0.4963, 0.0005], ["Ga", 0.1678, 0.8219, 0.9975], ["Ga", 0.0101, 1.0, 0.9989], ["Ga", 0.1762, 0.3328, 0.9979], ["Ga", 0.3417, 0.6667, 0.0001], ["Ga", 0.3374, 0.1641, 0.0028], ["Ga", 0.5078, 0.499, 0.9998], ["Ga", 0.6741, 0.8341, 0.9997], ["Ga", 0.5029, 0.9971, 0.0044], ["Ga", 0.67, 0.3297, 0.0023], ["Ga", 0.8358, 0.6647, 0.0006], ["Ga", 0.8379, 0.1613, 0.0002], ["N", 0.1706, 0.6615, 0.0138], ["N", 0.3294, 0.9908, 0.0143], ["N", 0.1724, 0.168, 0.0141], ["N", 0.3388, 0.4979, 0.0136], ["N", 0.5077, 0.8329, 0.015], ["N", 0.5046, 0.3318, 0.0153], ["N", 0.6707, 0.6675, 0.0142], ["N", 0.8423, 0.9988, 0.0141], ["N", 0.6739, 0.1649, 0.015], ["N", 0.8362, 0.4966, 0.0143], ["N", 0.0068, 0.8303, 0.0131], ["N", 0.0054, 0.3299, 0.0124], ["Ga", 0.1675, 0.6667, 0.0566], ["Ga", 0.3313, 0.9978, 0.0572], ["Ga", 0.1666, 0.1671, 0.0568], ["Ga", 0.3338, 0.4993, 0.0563], ["Ga", 0.5012, 0.8323, 0.0574], ["Ga", 0.5006, 0.3339, 0.0575], ["Ga", 0.667, 0.667, 0.0568], ["Ga", 0.8346, 0.9995, 0.0567], ["Ga", 0.6684, 0.167, 0.0577], ["Ga", 0.8339, 0.5, 0.0571], ["Ga", 0.0015, 0.8333, 0.0562], ["Ga", 0.0012, 0.3328, 0.0562], ["N", 0.0, 0.5, 0.0708], ["N", 0.1667, 0.8333, 0.0708], ["N", 0.0, 0.0, 0.0708], ["N", 0.1667, 0.3333, 0.0708], ["N", 0.3333, 0.6667, 0.0708], ["N", 0.3333, 0.1667, 0.0708], ["N", 0.5, 0.5, 0.0708], ["N", 0.6667, 0.8333, 0.0708], ["N", 0.5, 0.0, 0.0708], ["N", 0.6667, 0.3333, 0.0708], ["N", 0.8333, 0.6667, 0.0708], ["N", 0.8333, 0.1667, 0.0708], ["Ga", 0.0, 0.5, 0.1137], ["Ga", 0.1667, 0.8333, 0.1137], ["Ga", 0.0, 0.0, 0.1137], ["Ga", 0.1667, 0.3333, 0.1137], ["Ga", 0.3333, 0.6667, 0.1137], ["Ga", 0.3333, 0.1667, 0.1137], ["Ga", 0.5, 0.5, 0.1137], ["Ga", 0.6667, 0.8333, 0.1137], ["Ga", 0.5, 0.0, 0.1137], ["Ga", 0.6667, 0.3333, 0.1137], ["Ga", 0.8333, 0.6667, 0.1137], ["Ga", 0.8333, 0.1667, 0.1137], ["N", 0.1667, 0.6667, 0.1277], ["N", 0.3333, 1.0, 0.1277], ["N", 0.1667, 0.1667, 0.1277], ["N", 0.3333, 0.5, 0.1277], ["N", 0.5, 0.8333, 0.1277], ["N", 0.5, 0.3333, 0.1277], ["N", 0.6667, 0.6667, 0.1277], ["N", 0.8333, 1.0, 0.1277], ["N", 0.6667, 0.1667, 0.1277], ["N", 0.8333, 0.5, 0.1277], ["N", 0.0, 0.8333, 0.1277], ["N", 1.0, 0.3333, 0.1277], ["Ga", 0.1667, 0.6667, 0.1705], ["Ga", 0.3333, 1.0, 0.1705], ["Ga", 0.1667, 0.1667, 0.1705], ["Ga", 0.3333, 0.5, 0.1705], ["Ga", 0.5, 0.8333, 0.1705], ["Ga", 0.5, 0.3333, 0.1705], ["Ga", 0.6667, 0.6667, 0.1705], ["Ga", 0.8333, 1.0, 0.1705], ["Ga", 0.6667, 0.1667, 0.1705], ["Ga", 0.8333, 0.5, 0.1705], ["Ga", 0.0, 0.8333, 0.1705], ["Ga", 1.0, 0.3333, 0.1705], ["N", 0.0, 0.5, 0.1845], ["N", 0.1667, 0.8333, 0.1845], ["N", 0.0, 0.0, 0.1845], ["N", 0.1667, 0.3333, 0.1845], ["N", 0.3333, 0.6667, 0.1845], ["N", 0.3333, 0.1667, 0.1845], ["N", 0.5, 0.5, 0.1845], ["N", 0.6667, 0.8333, 0.1845], ["N", 0.5, 0.0, 0.1845], ["N", 0.6667, 0.3333, 0.1845], ["N", 0.8333, 0.6667, 0.1845], ["N", 0.8333, 0.1667, 0.1845], ["Ga", 0.0, 0.5, 0.2273], ["Ga", 0.1667, 0.8333, 0.2273], ["Ga", 0.0, 0.0, 0.2273], ["Ga", 0.1667, 0.3333, 0.2273], ["Ga", 0.3333, 0.6667, 0.2273], ["Ga", 0.3333, 0.1667, 0.2273], ["Ga", 0.5, 0.5, 0.2273], ["Ga", 0.6667, 0.8333, 0.2273], ["Ga", 0.5, 0.0, 0.2273], ["Ga", 0.6667, 0.3333, 0.2273], ["Ga", 0.8333, 0.6667, 0.2273], ["Ga", 0.8333, 0.1667, 0.2273], ["N", 0.1667, 0.6667, 0.2414], ["N", 0.3333, 1.0, 0.2414], ["N", 0.1667, 0.1667, 0.2414], ["N", 0.3333, 0.5, 0.2414], ["N", 0.5, 0.8333, 0.2414], ["N", 0.5, 0.3333, 0.2414], ["N", 0.6667, 0.6667, 0.2414], ["N", 0.8333, 1.0, 0.2414], ["N", 0.6667, 0.1667, 0.2414], ["N", 0.8333, 0.5, 0.2414], ["N", 0.0, 0.8333, 0.2414], ["N", 1.0, 0.3333, 0.2414], ["H", 0.3333, 1.0, 0.2637], ["H", 0.1667, 0.1667, 0.2637], ["H", 0.3333, 0.5, 0.2637], ["H", 0.5, 0.8333, 0.2637], ["H", 0.6667, 0.6667, 0.2637], ["H", 0.6667, 0.1667, 0.2637], ["H", 0.8333, 0.5, 0.2637], ["H", 0.0, 0.8333, 0.2637], ["H", 1.0, 0.3333, 0.2637], ["O", 0.1929, 0.3339, 0.9567], ["O", 0.9713, 0.6363, 0.9142], ["Tb", 0.2018, 0.9087, 0.8692], ["Si", 0.2526, 0.724, 0.6728], ["O", 0.0052, 0.9737, 0.7867], ["O", 0.4684, 0.1208, 0.7274], ["Tb", 0.0835, 0.3868, 0.802], ["Tb", 0.3865, 0.1494, 0.8207], ["Tb", 0.9402, 0.5012, 0.8714], ["Tb", 0.1562, 0.1767, 0.684], ["Si", 0.5043, 0.1585, 0.9504], ["O", 0.6711, 0.946, 0.76], ["Tb", 0.4876, 0.9163, 0.7348], ["O", 0.9189, 0.4752, 0.6526], ["O", 0.6618, 0.3684, 0.7698], ["O", 0.5261, 0.4987, 0.96], ["O", 0.4843, 0.1337, 0.9163], ["O", 0.9388, 0.3645, 0.8374], ["O", 0.373, 0.6862, 0.9611], ["O", 0.6462, 0.3002, 0.961], ["O", 0.8116, 0.1957, 0.7901], ["Tb", 0.3475, 0.6915, 0.8634], ["O", 0.8186, 0.5629, 0.8381], ["O", 0.2642, 0.495, 0.8353], ["Si", 0.788, 0.4959, 0.6655], ["Si", 0.1134, 0.1392, 0.7903], ["Tb", 0.4737, 0.595, 0.8087], ["O", 0.3684, 0.1669, 0.9624], ["O", 0.7174, 0.0137, 0.8564], ["O", 0.3045, 0.1391, 0.8623], ["O", 0.0427, 0.7087, 0.7239], ["O", 0.6473, 0.3717, 0.6512], ["O", 0.4995, 0.02, 0.9644], ["Tb", 0.8564, 0.5236, 0.7449], ["Tb", 0.4116, 0.8547, 0.9287], ["Tb", 0.7608, 0.3432, 0.8097], ["O", 0.5427, 0.5652, 0.7609], ["O", 0.8111, 0.1662, 0.6543], ["O", 0.8672, 0.993, 0.9142], ["Tb", 0.9817, 0.8169, 0.686], ["Tb", 0.014, 0.322, 0.9293], ["Si", 0.6745, 0.0234, 0.668], ["O", 0.3538, 0.3915, 0.725], ["O", 0.6406, 0.9917, 0.9176], ["O", 0.9005, 0.8641, 0.7238], ["O", 0.8738, 0.264, 0.8933], ["O", 0.1533, 0.5769, 0.6886], ["O", 0.8278, 0.6526, 0.6527], ["Tb", 0.2909, 0.3316, 0.8608], ["Tb", 0.9319, 0.8258, 0.9285], ["O", 0.6744, 0.8873, 0.6547], ["O", 0.5345, 0.0263, 0.6539], ["Tb", 0.6402, 0.1501, 0.8821], ["O", 0.1121, 0.1974, 0.8241], ["O", 0.5506, 0.6556, 0.8536], ["O", 0.8828, 0.7062, 0.7729], ["O", 0.3307, 0.177, 0.6555], ["Tb", 0.0958, 0.8914, 0.7504], ["Tb", 0.6893, 0.4913, 0.9321], ["O", 0.0456, 0.0087, 0.9598], ["Tb", 0.1753, 0.6181, 0.7367], ["O", 0.5863, 0.1595, 0.8311], ["O", 0.4616, 0.7113, 0.9043], ["O", 0.4686, 0.3887, 0.828], ["Tb", 0.7383, 0.7816, 0.756], ["Tb", 0.6256, 0.5045, 0.8647], ["Tb", 0.6553, 0.9771, 0.8095], ["O", 0.1433, 0.331, 0.6546], ["O", 0.1593, 0.5629, 0.9159], ["O", 0.7318, 0.6683, 0.9028], ["Tb", 0.3829, 0.5286, 0.9331], ["Tb", 0.462, 0.2911, 0.7485], ["O", 0.6702, 0.0358, 0.703], ["O", 0.9947, 0.1893, 0.706], ["O", 0.3519, 0.7038, 0.6506], ["O", 0.384, 0.8953, 0.8817], ["Tb", 0.3784, 0.0505, 0.6844], ["O", 0.1802, 0.0082, 0.707], ["O", 0.7049, 0.8661, 0.9596], ["O", 0.0174, 0.9903, 0.6558], ["O", 0.9049, 0.9062, 0.8587], ["O", 0.709, 0.3877, 0.8888], ["O", 0.1263, 0.2521, 0.8965], ["O", 0.4358, 0.4126, 0.8988], ["O", 0.9948, 0.4884, 0.9593], ["Tb", 0.2143, 0.1512, 0.9282], ["O", 0.7014, 0.7909, 0.804], ["O", 0.4138, 0.6738, 0.7293], ["O", 0.133, 0.9519, 0.9092], ["O", 0.2808, 0.8304, 0.7606], ["O", 0.1729, 0.8046, 0.6564], ["Si", 0.396, 0.5317, 0.7441], ["O", 0.7794, 0.5073, 0.7001], ["Tb", 0.9434, 0.1239, 0.8656], ["Tb", 0.8891, 0.7869, 0.8188], ["Si", 0.0778, 0.6236, 0.937], ["O", 0.2889, 0.5111, 0.7718], ["O", 0.3383, 0.8376, 0.6982], ["Tb", 0.2181, 0.746, 0.805], ["O", 0.8427, 0.1486, 0.9582], ["O", 0.8367, 0.6559, 0.9611], ["O", 0.1696, 0.7714, 0.9555], ["O", 0.9465, 0.3905, 0.73], ["O", 0.2062, 0.9248, 0.8193], ["O", 0.432, 0.7888, 0.8173], ["O", 0.2724, 0.1695, 0.7801], ["Si", 0.7639, 0.0028, 0.9389], ["Tb", 0.8654, 0.1625, 0.7433], ["O", 0.063, 0.2233, 0.7695], ["Tb", 0.6817, 0.8231, 0.8837], ["Tb", 0.9891, 0.3552, 0.6825], ["O", 0.1425, 0.6843, 0.8533], ["O", 0.0503, 0.5536, 0.7816]]}, "structure_after_r2scan": {"lattice_angstrom": [[9.567, 5.524, 0.0], [-9.567, 5.524, 0.0], [0.0, 0.0, 45.695]], "sites_fractional": [["Ga", 0.9853, 0.4984, 0.613], ["Ga", 0.1638, 0.8294, 0.6152], ["Ga", 0.9995, 0.0014, 0.6167], ["Ga", 0.1601, 0.3334, 0.6156], ["Ga", 0.332, 0.6701, 0.6122], ["Ga", 0.3268, 0.168, 0.6158], ["Ga", 0.4971, 0.4997, 0.6076], ["Ga", 0.6643, 0.8424, 0.6159], ["Ga", 0.4996, 0.0017, 0.6134], ["Ga", 0.6595, 0.3335, 0.6125], ["Ga", 0.8306, 0.6688, 0.6124], ["Ga", 0.83, 0.1682, 0.6137], ["N", 0.1586, 0.6621, 0.6], ["N", 0.3296, 0.9996, 0.6015], ["N", 0.1627, 0.1685, 0.6004], ["N", 0.3295, 0.5, 0.6003], ["N", 0.4995, 0.8367, 0.5988], ["N", 0.492, 0.3312, 0.5988], ["N", 0.6628, 0.6725, 0.6011], ["N", 0.8344, 0.0025, 0.6005], ["N", 0.664, 0.1697, 0.5992], ["N", 0.8241, 0.5014, 0.5977], ["N", 1.0, 0.8343, 0.6007], ["N", 0.9949, 0.336, 0.6003], ["Ga", 0.1649, 0.6662, 0.5573], ["Ga", 0.3328, 0.9999, 0.5581], ["Ga", 0.1658, 0.1665, 0.5581], ["Ga", 0.3308, 0.4993, 0.5568], ["Ga", 0.501, 0.8346, 0.5569], ["Ga", 0.4987, 0.3312, 0.5563], ["Ga", 0.6677, 0.6695, 0.557], ["Ga", 0.8345, 0.0006, 0.558], ["Ga", 0.6667, 0.1669, 0.557], ["Ga", 0.8325, 0.5, 0.5562], ["Ga", 0.0011, 0.8347, 0.5578], ["Ga", 0.9992, 0.3334, 0.5576], ["N", 0.0, 0.5, 0.5432], ["N", 0.1667, 0.8333, 0.5432], ["N", 0.0, 0.0, 0.5432], ["N", 0.1667, 0.3333, 0.5432], ["N", 0.3333, 0.6667, 0.5432], ["N", 0.3333, 0.1667, 0.5432], ["N", 0.5, 0.5, 0.5432], ["N", 0.6667, 0.8333, 0.5432], ["N", 0.5, 0.0, 0.5432], ["N", 0.6667, 0.3333, 0.5432], ["N", 0.8333, 0.6667, 0.5432], ["N", 0.8333, 0.1667, 0.5432], ["Ga", 0.0, 0.5, 0.5003], ["Ga", 0.1667, 0.8333, 0.5003], ["Ga", 0.0, 0.0, 0.5003], ["Ga", 0.1667, 0.3333, 0.5003], ["Ga", 0.3333, 0.6667, 0.5003], ["Ga", 0.3333, 0.1667, 0.5003], ["Ga", 0.5, 0.5, 0.5003], ["Ga", 0.6667, 0.8333, 0.5003], ["Ga", 0.5, 0.0, 0.5003], ["Ga", 0.6667, 0.3333, 0.5003], ["Ga", 0.8333, 0.6667, 0.5003], ["Ga", 0.8333, 0.1667, 0.5003], ["N", 0.1667, 0.6667, 0.4863], ["N", 0.3333, 1.0, 0.4863], ["N", 0.1667, 0.1667, 0.4863], ["N", 0.3333, 0.5, 0.4863], ["N", 0.5, 0.8333, 0.4863], ["N", 0.5, 0.3333, 0.4863], ["N", 0.6667, 0.6667, 0.4863], ["N", 0.8333, 1.0, 0.4863], ["N", 0.6667, 0.1667, 0.4863], ["N", 0.8333, 0.5, 0.4863], ["N", 0.0, 0.8333, 0.4863], ["N", 1.0, 0.3333, 0.4863], ["Ga", 0.1667, 0.6667, 0.4435], ["Ga", 0.3333, 1.0, 0.4435], ["Ga", 0.1667, 0.1667, 0.4435], ["Ga", 0.3333, 0.5, 0.4435], ["Ga", 0.5, 0.8333, 0.4435], ["Ga", 0.5, 0.3333, 0.4435], ["Ga", 0.6667, 0.6667, 0.4435], ["Ga", 0.8333, 1.0, 0.4435], ["Ga", 0.6667, 0.1667, 0.4435], ["Ga", 0.8333, 0.5, 0.4435], ["Ga", 0.0, 0.8333, 0.4435], ["Ga", 1.0, 0.3333, 0.4435], ["N", 0.0, 0.5, 0.4295], ["N", 0.1667, 0.8333, 0.4295], ["N", 0.0, 0.0, 0.4295], ["N", 0.1667, 0.3333, 0.4295], ["N", 0.3333, 0.6667, 0.4295], ["N", 0.3333, 0.1667, 0.4295], ["N", 0.5, 0.5, 0.4295], ["N", 0.6667, 0.8333, 0.4295], ["N", 0.5, 0.0, 0.4295], ["N", 0.6667, 0.3333, 0.4295], ["N", 0.8333, 0.6667, 0.4295], ["N", 0.8333, 0.1667, 0.4295], ["Ga", 0.0, 0.5, 0.3867], ["Ga", 0.1667, 0.8333, 0.3867], ["Ga", 0.0, 0.0, 0.3867], ["Ga", 0.1667, 0.3333, 0.3867], ["Ga", 0.3333, 0.6667, 0.3867], ["Ga", 0.3333, 0.1667, 0.3867], ["Ga", 0.5, 0.5, 0.3867], ["Ga", 0.6667, 0.8333, 0.3867], ["Ga", 0.5, 0.0, 0.3867], ["Ga", 0.6667, 0.3333, 0.3867], ["Ga", 0.8333, 0.6667, 0.3867], ["Ga", 0.8333, 0.1667, 0.3867], ["N", 0.1667, 0.6667, 0.3727], ["N", 0.3333, 1.0, 0.3727], ["N", 0.1667, 0.1667, 0.3727], ["N", 0.3333, 0.5, 0.3727], ["N", 0.5, 0.8333, 0.3727], ["N", 0.5, 0.3333, 0.3727], ["N", 0.6667, 0.6667, 0.3727], ["N", 0.8333, 1.0, 0.3727], ["N", 0.6667, 0.1667, 0.3727], ["N", 0.8333, 0.5, 0.3727], ["N", 0.0, 0.8333, 0.3727], ["N", 1.0, 0.3333, 0.3727], ["H", 0.3333, 1.0, 0.3503], ["H", 0.1667, 0.1667, 0.3503], ["H", 0.3333, 0.5, 0.3503], ["H", 0.5, 0.8333, 0.3503], ["H", 0.6667, 0.6667, 0.3503], ["H", 0.6667, 0.1667, 0.3503], ["H", 0.8333, 0.5, 0.3503], ["H", 0.0, 0.8333, 0.3503], ["H", 1.0, 0.3333, 0.3503], ["Ga", 0.0002, 0.4967, 0.0004], ["Ga", 0.1658, 0.8225, 0.9975], ["Ga", 0.0101, 0.0033, 0.998], ["Ga", 0.1775, 0.3345, 0.9972], ["Ga", 0.3401, 0.6667, 0.0002], ["Ga", 0.3344, 0.1649, 0.0031], ["Ga", 0.5094, 0.4996, 0.0001], ["Ga", 0.6728, 0.8357, 0.9997], ["Ga", 0.5009, 0.9979, 0.0041], ["Ga", 0.6678, 0.3291, 0.0022], ["Ga", 0.8366, 0.6693, 0.0013], ["Ga", 0.8365, 0.1617, 0.0001], ["N", 0.1687, 0.6617, 0.0138], ["N", 0.328, 0.9918, 0.0145], ["N", 0.1712, 0.1699, 0.0143], ["N", 0.34, 0.499, 0.0135], ["N", 0.5062, 0.8341, 0.0148], ["N", 0.5037, 0.3315, 0.0156], ["N", 0.6704, 0.67, 0.0146], ["N", 0.8413, 0.9999, 0.014], ["N", 0.6725, 0.165, 0.015], ["N", 0.8342, 0.4975, 0.0142], ["N", 0.008, 0.8346, 0.0134], ["N", 0.0051, 0.3308, 0.0121], ["Ga", 0.1672, 0.6668, 0.0565], ["Ga", 0.331, 0.9979, 0.0571], ["Ga", 0.1662, 0.1673, 0.0566], ["Ga", 0.3338, 0.4992, 0.0562], ["Ga", 0.5011, 0.8326, 0.0572], ["Ga", 0.5005, 0.3339, 0.0576], ["Ga", 0.6668, 0.6674, 0.0568], ["Ga", 0.8346, 0.9997, 0.0564], ["Ga", 0.6682, 0.1669, 0.0575], ["Ga", 0.8336, 0.5001, 0.057], ["Ga", 0.0021, 0.8345, 0.0561], ["Ga", 0.0014, 0.3329, 0.0559], ["N", 0.0, 0.5, 0.0708], ["N", 0.1667, 0.8333, 0.0708], ["N", 0.0, 0.0, 0.0708], ["N", 0.1667, 0.3333, 0.0708], ["N", 0.3333, 0.6667, 0.0708], ["N", 0.3333, 0.1667, 0.0708], ["N", 0.5, 0.5, 0.0708], ["N", 0.6667, 0.8333, 0.0708], ["N", 0.5, 0.0, 0.0708], ["N", 0.6667, 0.3333, 0.0708], ["N", 0.8333, 0.6667, 0.0708], ["N", 0.8333, 0.1667, 0.0708], ["Ga", 0.0, 0.5, 0.1137], ["Ga", 0.1667, 0.8333, 0.1137], ["Ga", 0.0, 0.0, 0.1137], ["Ga", 0.1667, 0.3333, 0.1137], ["Ga", 0.3333, 0.6667, 0.1137], ["Ga", 0.3333, 0.1667, 0.1137], ["Ga", 0.5, 0.5, 0.1137], ["Ga", 0.6667, 0.8333, 0.1137], ["Ga", 0.5, 0.0, 0.1137], ["Ga", 0.6667, 0.3333, 0.1137], ["Ga", 0.8333, 0.6667, 0.1137], ["Ga", 0.8333, 0.1667, 0.1137], ["N", 0.1667, 0.6667, 0.1277], ["N", 0.3333, 1.0, 0.1277], ["N", 0.1667, 0.1667, 0.1277], ["N", 0.3333, 0.5, 0.1277], ["N", 0.5, 0.8333, 0.1277], ["N", 0.5, 0.3333, 0.1277], ["N", 0.6667, 0.6667, 0.1277], ["N", 0.8333, 1.0, 0.1277], ["N", 0.6667, 0.1667, 0.1277], ["N", 0.8333, 0.5, 0.1277], ["N", 0.0, 0.8333, 0.1277], ["N", 1.0, 0.3333, 0.1277], ["Ga", 0.1667, 0.6667, 0.1705], ["Ga", 0.3333, 1.0, 0.1705], ["Ga", 0.1667, 0.1667, 0.1705], ["Ga", 0.3333, 0.5, 0.1705], ["Ga", 0.5, 0.8333, 0.1705], ["Ga", 0.5, 0.3333, 0.1705], ["Ga", 0.6667, 0.6667, 0.1705], ["Ga", 0.8333, 1.0, 0.1705], ["Ga", 0.6667, 0.1667, 0.1705], ["Ga", 0.8333, 0.5, 0.1705], ["Ga", 0.0, 0.8333, 0.1705], ["Ga", 1.0, 0.3333, 0.1705], ["N", 0.0, 0.5, 0.1845], ["N", 0.1667, 0.8333, 0.1845], ["N", 0.0, 0.0, 0.1845], ["N", 0.1667, 0.3333, 0.1845], ["N", 0.3333, 0.6667, 0.1845], ["N", 0.3333, 0.1667, 0.1845], ["N", 0.5, 0.5, 0.1845], ["N", 0.6667, 0.8333, 0.1845], ["N", 0.5, 0.0, 0.1845], ["N", 0.6667, 0.3333, 0.1845], ["N", 0.8333, 0.6667, 0.1845], ["N", 0.8333, 0.1667, 0.1845], ["Ga", 0.0, 0.5, 0.2273], ["Ga", 0.1667, 0.8333, 0.2273], ["Ga", 0.0, 0.0, 0.2273], ["Ga", 0.1667, 0.3333, 0.2273], ["Ga", 0.3333, 0.6667, 0.2273], ["Ga", 0.3333, 0.1667, 0.2273], ["Ga", 0.5, 0.5, 0.2273], ["Ga", 0.6667, 0.8333, 0.2273], ["Ga", 0.5, 0.0, 0.2273], ["Ga", 0.6667, 0.3333, 0.2273], ["Ga", 0.8333, 0.6667, 0.2273], ["Ga", 0.8333, 0.1667, 0.2273], ["N", 0.1667, 0.6667, 0.2414], ["N", 0.3333, 1.0, 0.2414], ["N", 0.1667, 0.1667, 0.2414], ["N", 0.3333, 0.5, 0.2414], ["N", 0.5, 0.8333, 0.2414], ["N", 0.5, 0.3333, 0.2414], ["N", 0.6667, 0.6667, 0.2414], ["N", 0.8333, 1.0, 0.2414], ["N", 0.6667, 0.1667, 0.2414], ["N", 0.8333, 0.5, 0.2414], ["N", 0.0, 0.8333, 0.2414], ["N", 1.0, 0.3333, 0.2414], ["H", 0.3333, 1.0, 0.2637], ["H", 0.1667, 0.1667, 0.2637], ["H", 0.3333, 0.5, 0.2637], ["H", 0.5, 0.8333, 0.2637], ["H", 0.6667, 0.6667, 0.2637], ["H", 0.6667, 0.1667, 0.2637], ["H", 0.8333, 0.5, 0.2637], ["H", 0.0, 0.8333, 0.2637], ["H", 1.0, 0.3333, 0.2637], ["O", 0.2009, 0.3448, 0.9564], ["O", 0.9537, 0.6312, 0.915], ["Tb", 0.1812, 0.8966, 0.8694], ["Si", 0.2491, 0.7215, 0.6727], ["O", 0.9856, 0.9668, 0.7865], ["O", 0.4628, 0.1158, 0.7282], ["Tb", 0.0653, 0.3777, 0.8006], ["Tb", 0.3664, 0.1417, 0.8218], ["Tb", 0.9294, 0.4911, 0.8721], ["Tb", 0.1555, 0.1776, 0.6848], ["Si", 0.4954, 0.1592, 0.9507], ["O", 0.6654, 0.9401, 0.7605], ["Tb", 0.4814, 0.9119, 0.7353], ["O", 0.9177, 0.476, 0.652], ["O", 0.6519, 0.3639, 0.77], ["O", 0.5392, 0.502, 0.9607], ["O", 0.4651, 0.1364, 0.9166], ["O", 0.9254, 0.3494, 0.8383], ["O", 0.3671, 0.6831, 0.9613], ["O", 0.6413, 0.2969, 0.9612], ["O", 0.8035, 0.1948, 0.79], ["Tb", 0.3339, 0.6867, 0.8639], ["O", 0.8051, 0.5531, 0.8392], ["O", 0.2465, 0.4936, 0.8335], ["Si", 0.7859, 0.4941, 0.6652], ["Si", 0.0989, 0.1307, 0.7897], ["Tb", 0.4612, 0.59, 0.8085], ["O", 0.3631, 0.1723, 0.9631], ["O", 0.7018, 0.0089, 0.8567], ["O", 0.2841, 0.1327, 0.864], ["O", 0.0372, 0.7068, 0.7243], ["O", 0.6457, 0.3681, 0.6512], ["O", 0.4875, 0.0187, 0.9644], ["Tb", 0.8511, 0.5185, 0.7456], ["Tb", 0.3936, 0.8487, 0.9291], ["Tb", 0.7455, 0.3378, 0.8106], ["O", 0.5332, 0.5584, 0.7609], ["O", 0.8065, 0.1647, 0.6541], ["O", 0.8516, 0.9942, 0.9137], ["Tb", 0.9782, 0.8144, 0.6868], ["Tb", 0.013, 0.3177, 0.9296], ["Si", 0.6704, 0.0217, 0.6678], ["O", 0.3449, 0.3861, 0.7246], ["O", 0.6248, 0.993, 0.9186], ["O", 0.896, 0.8614, 0.7246], ["O", 0.8623, 0.2596, 0.8943], ["O", 0.148, 0.5751, 0.6885], ["O", 0.8233, 0.6504, 0.6528], ["Tb", 0.2742, 0.3337, 0.8594], ["Tb", 0.9275, 0.8416, 0.929], ["O", 0.6718, 0.8856, 0.6548], ["O", 0.5301, 0.0228, 0.6537], ["Tb", 0.6247, 0.1447, 0.8826], ["O", 0.1025, 0.1914, 0.8233], ["O", 0.5259, 0.6392, 0.855], ["O", 0.877, 0.7011, 0.7738], ["O", 0.3289, 0.1762, 0.6553], ["Tb", 0.0912, 0.89, 0.7514], ["Tb", 0.7117, 0.4991, 0.9336], ["O", 0.042, 0.0203, 0.959], ["Tb", 0.17, 0.6148, 0.7367], ["O", 0.5694, 0.1568, 0.8319], ["O", 0.4516, 0.7112, 0.9047], ["O", 0.4516, 0.3795, 0.8279], ["Tb", 0.7332, 0.7765, 0.757], ["Tb", 0.6098, 0.4932, 0.8663], ["Tb", 0.6447, 0.9696, 0.8096], ["O", 0.1397, 0.33, 0.6547], ["O", 0.1447, 0.5632, 0.9148], ["O", 0.7098, 0.6575, 0.9037], ["Tb", 0.3955, 0.5317, 0.9341], ["Tb", 0.451, 0.2849, 0.749], ["O", 0.6646, 0.0353, 0.7028], ["O", 0.9867, 0.1832, 0.7054], ["O", 0.3487, 0.7003, 0.6507], ["O", 0.3702, 0.8935, 0.8815], ["Tb", 0.3757, 0.0483, 0.6847], ["O", 0.1766, 0.005, 0.7075], ["O", 0.6972, 0.8671, 0.9595], ["O", 0.0169, 0.99, 0.6559], ["O", 0.8928, 0.9013, 0.8599], ["O", 0.6998, 0.3819, 0.8901], ["O", 0.1135, 0.2462, 0.8958], ["O", 0.4093, 0.391, 0.8991], ["O", 0.9834, 0.4861, 0.9594], ["Tb", 0.2403, 0.164, 0.922], ["O", 0.6911, 0.7842, 0.8057], ["O", 0.4085, 0.6702, 0.729], ["O", 0.1316, 0.9479, 0.9105], ["O", 0.2742, 0.8272, 0.7612], ["O", 0.1718, 0.8036, 0.6562], ["Si", 0.388, 0.527, 0.7437], ["O", 0.7782, 0.502, 0.6999], ["Tb", 0.9292, 0.1259, 0.8652], ["Tb", 0.8849, 0.7814, 0.82], ["Si", 0.0652, 0.6212, 0.9369], ["O", 0.2782, 0.5065, 0.7708], ["O", 0.333, 0.8338, 0.6983], ["Tb", 0.205, 0.7371, 0.8053], ["O", 0.8342, 0.1492, 0.9584], ["O", 0.8469, 0.6736, 0.9622], ["O", 0.1629, 0.7674, 0.9554], ["O", 0.9439, 0.3867, 0.7304], ["O", 0.1791, 0.9124, 0.819], ["O", 0.4223, 0.7851, 0.8177], ["O", 0.2558, 0.1549, 0.7795], ["Si", 0.7509, 0.0041, 0.9388], ["Tb", 0.8553, 0.1551, 0.7427], ["O", 0.053, 0.2168, 0.7685], ["Tb", 0.6692, 0.8178, 0.8832], ["Tb", 0.9826, 0.3525, 0.6826], ["O", 0.1272, 0.6771, 0.8535], ["O", 0.037, 0.5492, 0.7812]]}, "definitions": "The barrier for holes is the channel's valence edge less the insulator's, and that for electrons is the insulator's conduction edge less the channel's. By our own rule, the glass's valence edge passes over one filled level for every 20 anions, which in oxides usually puts it 0.2 to 0.7 eV under the highest, and with nitrogen can put it further. Its conduction edge passes over up to as many empty levels that are spread over fewer than ten atoms.", "run_times": ["r²SCAN and HSE06 on the channel's crystal in our DFT code (4 atoms): 11 s on 16 vCPUs (Intel Xeon).", "melt, quench and vibrations of the glass with PET-MAD, 6 runs (104 atoms): 1,886 to 2,023 s each on 4 vCPUs (AMD EPYC).", "r²SCAN relaxation of the glass in our DFT code, 6 runs (104 atoms): 145 to 637 s each on 16 vCPUs (AMD EPYC, Intel Xeon).", "levels of the glass in our DFT code, once with HSE06 and twice with dielectric-dependent PBE0, 6 runs (104 atoms): 287 to 531 s each on 16 vCPUs (Intel Xeon).", "melt and quench of the insulator on the channel with PET-MAD, 10 runs (281 atoms): 754 to 1,422 s each on 16 vCPUs (AMD EPYC, Intel Xeon).", "r²SCAN relaxation of the stack in our DFT code, 10 runs (371 atoms): 387 to 1,198 s each on 16 vCPUs (Intel Xeon)."]}